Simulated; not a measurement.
{"formula": "YbBr2", "space_group": "Pnnm", "property": "relaxed structure and formation energy", "method": {"name": "r²SCAN+rVV10", "program": "our DFT code", "known_error": "On compounds with a large volume per atom in our tests, it missed measured formation enthalpies by 0.06 eV per atom and volumes by 1.7% on average. Its competing phases and elements may have used any of our builds. Put on one zero, their energies agreed within 0.13 meV per atom in nine of ten, but about one magnetic run in fifty ended in another state."}, "notes": ["The values with spin–orbit coupling rest on a further run, with no atom moved. All the others leave it out. In our tests on six compounds, our DFT code and VASP differed by 0.01 eV per atom on average in the coupling's effect on the formation energy.", "The hull is built from a list of measured and predicted phases of these elements, in the same method. Most of those were relaxed by a learned potential and then loosely by DFT, which in a few left the potential's cell as it was.", "The formation energy is relative to fcc Yb and solid Br₂.", "r²SCAN binds trivalent Yb too weakly, by about 0.6 eV for each Yb atom beyond its usual error, and divalent YbCl₂ by 0.4, in our tests against measurement.", "With spin–orbit coupling a gap in r²SCAN+rVV10 is usually too narrow, so it needn't be nearer the real one than the gap without."], "values": {"formation_energy_eV_per_atom": -2.166, "energy_above_hull_meV_per_atom": 16, "cohesive_energy_eV_per_atom": 3.9, "band_gap_eV": 0.98, "gap_is_direct": true, "least_direct_gap_eV": 0.98, "density_g_per_cm3": 5.81, "volume_Å3_per_atom": 31.73, "magnetic_order": "none", "formation_energy_with_spin_orbit_eV_per_atom": -2.12, "band_gap_with_spin_orbit_eV": 0.44, "least_direct_gap_with_spin_orbit_eV": 0.44, "dimensions_of_bonding": 3, "is_polar": false, "nearest_neighbours_Å": {"Yb–Br": 2.87}, "neighbours": {"Yb": "6 Br (4 at 2.87 and 2 at 2.89 Å) [YbBr₆ octahedron, angles 85 to 95°]", "Br": "3 Yb (2 at 2.87 and 1 at 2.89 Å)"}, "lowest_mixture_of_other_formulas": [{"formula": "Yb6Br13", "space_group": "C2/c", "share_of_atoms": 0.974, "formation_energy_eV_per_atom": -2.194, "structure_is_by_analogy": true}, {"formula": "Yb", "space_group": "Im-3m", "share_of_atoms": 0.026, "formation_energy_eV_per_atom": -0.03, "lies_below_the_elements_reference": true, "structure_is_from": "the Materials Project"}], "energy_above_that_mixture_meV_per_atom": -28}, "measured": ["Measured: volume 33.46 Å³/atom (diffraction)."], "structure": {"cell": {"a": 6.481, "b": 6.925, "c": 4.243}, "sites": [["Yb", "2a", 0, 0, 0], ["Br", "4g", 0.2519, 0.3437, 0]], "relaxed_in": "r²SCAN+rVV10", "before_relaxation": {"source": "a calculated one from the Materials Project", "space_group": "Pnnm", "cell": {"a": 6.715, "b": 6.89, "c": 4.356}, "sites": [["Yb", "2a", 0, 0, 0], ["Br", "4g", 0.2832, 0.3208, 0]]}}, "notes_on_the_results": {"notes": ["DFT reaches this structure both by itself and after a learned potential has taken the relaxation's first steps. No distortion of lower symmetry was looked for, except any that an order of spins or orbitals brings, so the crystal may be unstable against one.", "Through its 6 Br, Yb shares edges with 2 Yb, and corners with 8 Yb (Yb–Br–Yb 129°).", "The crystal lies 16 meV per atom above another structure of this formula, one built by analogy with a form of YbI₂, in space group P-3m1. That structure has a formation energy of −2.183 eV per atom and 31.4 Å³ per atom, and is listed with 3 atoms in its primitive cell. On its own mesh of k-points, that structure's gap is 1.1 eV in r²SCAN+rVV10.", "No moments survive from a start with parallel spins.", "The band gap is direct, at Γ. r²SCAN puts ytterbium's filled 4f states too high, so the real gap may be much wider than r²SCAN's."]}, "run_times": {"relaxation_and_ground_state": ["Our DFT code, r²SCAN+rVV10 single point, 5 runs (6 atoms): from 7 s (60 k-points) to 11 s (192 k-points) on 4 vCPUs (AMD EPYC), summing to 48 s.", "Our DFT code, r²SCAN+rVV10 relaxation, 3 runs (6 atoms): from 9 s (48 k-points, 4 steps) to 13 s (90 k-points, 6 steps) on 4 vCPUs (AMD EPYC), summing to 32 s.", "Our DFT code, r²SCAN+rVV10 single point with band energies (6 atoms, 128 k-points, bands at 137 k-points): 6 s on 16 vCPUs (AMD EPYC).", "Our DFT code, r²SCAN+rVV10 single point with band energies (6 atoms, 128 k-points, bands at 4 k-points): 9 s on 4 vCPUs (AMD EPYC).", "Our DFT code, r²SCAN+rVV10+SOC single point with band energies, 2 runs (6 atoms, 60 k-points): 7 s (bands at 11 k-points) and 7 s (with a search for the band edges over many further k-points) on 16 vCPUs (AMD EPYC).", "Together these used 11 vCPU-minutes."]}}